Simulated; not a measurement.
{"formula": "NaNO", "space_group": "P2_1/c", "property": "orbital make-up of the electronic states", "method": {"name": "r²SCAN, with Löwdin's projections of the states", "program": "our DFT code", "known_error": "In our tests on 61 crystals, our DFT code and VASP agreed within 0.05 eV on a centre and 1 point on a share nine times in ten, but another choice of orbitals often changes a share by 10 to 60% of itself, and typically moves a centre by 0.1 eV, or by 0.3 for an early metal's d and 0.7 for a metal's p."}, "notes": ["Our DFT code projects the states on free atoms' orbitals, made orthogonal by Löwdin's method, and our own script averages over energy, so counts and shares are approximate.", "A shell's centre is the mean energy of the middle 80% of its filled states, over all its element's atoms, and its marks are the means around their 10% and 90% points. Its count includes its share of the bonds, so a formally empty shell has one too.", "What a shell has below the lowest energy that is counted, as in the 2s bands of N, O and F, is left out, so its count can be short.", "Energies are from the valence-band top, and states are counted down to −12 eV. A shell may have gaps between its marks, so its centre is a mean and needn't be a level. Weight in a distant band can pull a mark far out, and the centre too.", "The shares of the highest filled and the lowest empty state are means over any states that are degenerate with them. Those within 0.3 eV can differ, since a flatter band nearby can outweigh that state.", "The rest of the states lies in shells that aren't named, such as most elements' outer s, or in no orbital, as between the atoms. Most metals' empty p shells aren't projected on, so their neighbours' counts and shares take in part of that weight.", "The remaining notes are on the crystal's structure and ground state.", "The gap in r²SCAN is typically 20 to 30% too narrow, by our tests."], "structure": {"cell": {"a": 5.087, "b": 9.138, "c": 6.034, "beta": 98.73}, "sites": [["Na", "4e", 0.1808, 0.0644, 0.2811], ["Na", "4e", 0.2886, 0.7487, 0.9356], ["N", "4e", 0.2837, 0.1715, 0.8435], ["N", "4e", 0.4043, 0.0716, 0.7528], ["O", "4e", 0.0271, 0.1526, 0.8626], ["O", "4e", 0.2704, 0.5495, 0.1783]], "relaxed_in": "r²SCAN", "starting_structure": "a calculated one from the Open Quantum Materials Database"}, "values": {"filled_shells": {"N 2p": {"electrons_per_atom": 2.9, "centre_eV": -4.7, "lower_mark_eV": -7.3, "upper_mark_eV": -0.5}, "O 2p": {"electrons_per_atom": 4.8, "centre_eV": -3.0, "lower_mark_eV": -8.0, "upper_mark_eV": -0.3}}, "shares_within_0.3_eV_of_the_valence_band_top_percent": {"O 2p": 71, "N 2p": 25, "the rest": 4}, "shares_within_0.3_eV_of_the_conduction_band_bottom_percent": {"N 2p": 74, "O 2p": 22, "the rest": 5}, "shares_of_the_highest_filled_state_percent": {"O 2p": 73, "N 2p": 25, "the rest": 2}, "shares_of_the_lowest_empty_state_percent": {"N 2p": 72, "O 2p": 21, "the rest": 7}}, "ground_state": {"method": "r²SCAN", "program": "our DFT code", "energy_above_hull_meV_per_atom": 72, "magnetic_order": "none"}, "run_times": {"this_property": ["Our DFT code, r²SCAN single point with density of states (24 atoms, 75 k-points, 660-point k-mesh for the density of states): 29 s on 16 vCPUs (AMD EPYC)."]}}